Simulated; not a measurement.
{"formula": "W2O4(PO4)", "space_group": "P2_12_12_1", "property": "orbital make-up of the electronic states", "method": {"name": "r²SCAN+U (U = 3 eV on W), with Löwdin's projections of the states", "program": "our DFT code", "known_error": "In our tests on eleven compounds of Cr to Ni, VASP's U, which acts on other orbitals than our DFT code's, gave the d states 1 to 9 points more of the valence edge, in one made the lowest empty state another band's, and moved the d states' centre up by up to 0.4 eV and the anion's p down by up to 0.6 in the five where those were compared, while another choice of orbitals often changes a share by 10 to 60% of itself."}, "notes": ["Our DFT code projects the states on free atoms' orbitals, made orthogonal by Löwdin's method, and our own script averages over energy, so counts and shares are approximate.", "A shell's centre is the mean energy of the middle 80% of its filled states, over all its element's atoms, and its marks are the means around their 10% and 90% points. Its count includes its share of the bonds, so a formally empty shell has one too.", "What a shell has below the lowest energy that is counted, as in the 2s bands of N, O and F, is left out, so its count can be short.", "Energies are from the Fermi level, and states are counted down to −12 eV. A shell may have gaps between its marks, so its centre is a mean and needn't be a level. Weight in a distant band can pull a mark far out, and the centre too.", "The U lowers the filled states of the shell that it acts on and raises the empty ones, so these figures depend on its size.", "Densities of states are of both spins, and are converged to about 5%, except beside narrow peaks and in dips. Those at the Fermi level are averaged over about 0.1 eV, so beside a steep edge they take in its tail.", "The rest of the states lies in shells that aren't named, such as most elements' outer s, or in no orbital, as between the atoms. Most metals' empty p shells aren't projected on, so their neighbours' counts and shares take in part of that weight.", "These states are calculated without spin–orbit coupling, which would split W 5d.", "The remaining notes are on the crystal's structure and ground state.", "The magnetic orders were compared without spin–orbit coupling, which is strong on W, and can change which is lowest.", "r²SCAN+U can choose the wrong magnetic order, or give one to a crystal that really has none.", "A U can give moments to a compound with one d electron that really has none, as it does the metal SrVO₃, and VO₂, whose ions really pair."], "caution": "The crystal's structure or ground state is in some doubt; see the notes after the results.", "values": {"filled_shells": {"W 5d": {"electrons_per_atom": 3.1, "centre_eV": -6.4, "lower_mark_eV": -9.4, "upper_mark_eV": -1.8}, "P 3p": {"electrons_per_atom": 1.0, "centre_eV": -7.74, "lower_mark_eV": -9.4, "upper_mark_eV": -4.6}, "O 2p": {"electrons_per_atom": 4.9, "centre_eV": -5.32, "lower_mark_eV": -8.9, "upper_mark_eV": -3.0}}, "states_at_the_fermi_level_per_eV_per_atom": 0.066, "mean_states_per_eV_per_atom_in_ranges_from_the_fermi_level": {"−1.5 to 0 eV": 0.061, "−0.3 to 0 eV": 0.07, "0 to 0.3 eV": 0.078, "0 to 1.5 eV": 0.19}, "shares_at_the_fermi_level_percent": {"W 5d": 70, "O 2p": 27, "P 3p": 1, "the rest": 2}, "states_at_the_fermi_level_per_eV_per_atom_of_its_element": {"W 5d": 0.25, "P 3p": 0.005, "O 2p": 0.024}}, "structure": {"cell": {"a": 5.296, "b": 6.606, "c": 17.438}, "sites": [["W", "4a", 0.2423, 0.0884, 0.4556], ["W", "4a", 0.2442, 0.7467, 0.6274], ["P", "4a", 0.2333, 0.4497, 0.312], ["O", "4a", 0.0233, 0.5617, 0.5874], ["O", "4a", 0.0235, 0.0529, 0.1789], ["O", "4a", 0.018, 0.9011, 0.4025], ["O", "4a", 0.0351, 0.7311, 0.0047], ["O", "4a", 0.052, 0.408, 0.8341], ["O", "4a", 0.2332, 0.6093, 0.7281], ["O", "4a", 0.2424, 0.2589, 0.3615], ["O", "4a", 0.2458, 0.9088, 0.5412]], "relaxed_in": "r²SCAN+U (U = 3 eV on W)", "starting_structure": "a measured one from the Crystallography Open Database"}, "ground_state": {"method": "r²SCAN+U", "program": "our DFT code", "energy_above_hull_meV_per_atom": 0, "magnetic_order": "ferromagnetic", "kind_of_order_is_decided_in_this_method": false}, "notes_on_the_results": {"notes": ["Within 1.5 eV of the Fermi level the density of states, per eV and atom and averaged over about 0.1 eV, is highest (0.42) at the upper end of that range. Unaveraged, it is under 0.002, as in a gap or a very light band, from about −2.42 to −0.97 eV.", "The remaining notes are on the crystal's structure and ground state.", "The magnetic order is undecided, since the lowest states are too close to rank with confidence.", "The electrons with a U may settle in several states, and this is the lowest that a search found in this cell.", "The ground state's Fermi level lies about 1.1 eV above a gap of about 1.4 eV, with 4 electrons between them for every 44 atoms.", "The crystal comes out as a metal with its U, which suits insulators: a U favours moments, and an order of charges or orbitals that would open a gap can be missed."]}, "run_times": {"this_property": ["Our DFT code, r²SCAN+U single point with density of states (44 atoms, 126 k-points, 520-point k-mesh for the density of states, spin-polarised): 12 min on 16 vCPUs (AMD EPYC)."]}}